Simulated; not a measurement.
{"formula": "BaNiIn", "space_group": "C2/m", "property": "orbital make-up of the electronic states", "method": {"name": "r²SCAN, with Löwdin's projections of the states", "program": "our DFT code", "known_error": "In our tests on 61 crystals, our DFT code and VASP agreed within 0.05 eV on a centre and 1 point on a share nine times in ten, but another choice of orbitals often changes a share by 10 to 60% of itself, and typically moves a centre by 0.1 eV, or by 0.3 for an early metal's d and 0.7 for a metal's p."}, "notes": ["Our DFT code projects the states on free atoms' orbitals, made orthogonal by Löwdin's method, and our own script averages over energy, so counts and shares are approximate.", "A shell's centre is the mean energy of the middle 80% of its filled states, over all its element's atoms, and its marks are the means around their 10% and 90% points. Its count includes its share of the bonds, so a formally empty shell has one too.", "Energies are from the Fermi level, and states are counted down to −12 eV, or −17 for Ba 5p, In 5s and In 5p. A shell may have gaps between its marks, so its centre is a mean and needn't be a level. Weight in a distant band can pull a mark far out, and the centre too.", "Densities of states are of both spins, and are converged to about 5%, except beside narrow peaks and in dips. Those at the Fermi level are averaged over about 0.1 eV, so beside a steep edge they take in its tail.", "The rest of the states lies in shells that aren't named, such as most elements' outer s, or in no orbital, as between the atoms. Most metals' empty p shells aren't projected on, so their neighbours' counts and shares take in part of that weight.", "The empty d shell of Ba is projected on for the shares, and not for the counts.", "The d shell of Ba is wide enough to take in part of the neighbours' states, so its weight at the Fermi level can be too high.", "These states are calculated without spin–orbit coupling, which would split Ba 5p and In 5p."], "structure": {"cell": {"a": 13.1, "b": 4.31, "c": 6.036, "beta": 99.18}, "sites": [["Ba", "4i", 0.1168, 0, 0.317], ["Ni", "4i", 0.2168, 0, 0.9052], ["In", "4i", 0.3914, 0, 0.1776]], "relaxed_in": "r²SCAN", "starting_structure": "a calculated one from the Alexandria database"}, "values": {"filled_shells": {"Ba 5p": {"electrons_per_atom": 6.0, "centre_eV": -13.87, "lower_mark_eV": -14.2, "upper_mark_eV": -13.7}, "Ni 3d": {"electrons_per_atom": 9.0, "centre_eV": -1.49, "lower_mark_eV": -2.4, "upper_mark_eV": -0.7}, "In 5s": {"electrons_per_atom": 1.6, "centre_eV": -5.4, "lower_mark_eV": -6.7, "upper_mark_eV": -2.1}, "In 5p": {"electrons_per_atom": 2.7, "centre_eV": -1.69, "lower_mark_eV": -5.2, "upper_mark_eV": -0.3}}, "states_at_the_fermi_level_per_eV_per_atom": 0.58, "mean_states_per_eV_per_atom_in_ranges_from_the_fermi_level": {"−1.5 to 0 eV": 1.5, "−0.3 to 0 eV": 0.77, "0 to 0.3 eV": 0.53, "0 to 1.5 eV": 0.65}, "shares_at_the_fermi_level_percent": {"In 5p": 36, "Ni 3d": 31, "Ba 5d": 22, "In 5s": 2, "the rest": 9}, "states_at_the_fermi_level_per_eV_per_atom_of_its_element": {"Ba 5d": 0.38, "Ni 3d": 0.53, "In 5s": 0.033, "In 5p": 0.63}}, "ground_state": {"method": "r²SCAN", "program": "our DFT code", "energy_above_hull_meV_per_atom": 70, "magnetic_order": "none"}, "notes_on_the_results": {"notes": ["Within 1.5 eV of the Fermi level the density of states, per eV and atom and averaged over about 0.1 eV, is highest (2.95) at −1.40 eV. It stays above half of that from −2.18 to −0.73 eV, which reaches beyond those 1.5 eV. Within 1.5 eV of the Fermi level it is lowest (0.52) at +0.10 eV."]}, "run_times": {"this_property": ["Our DFT code, r²SCAN single point with density of states, 2 runs (6 atoms, 486 k-points, 2,816-point k-mesh for the density of states): 42 to 48 s each on 16 vCPUs (AMD EPYC).", "Of these, the runs added for the analysis of the shells (methods run: r²SCAN) used 13 vCPU-minutes.", "Of these, the runs added for the analysis of the Fermi level (methods run: r²SCAN) used 11 vCPU-minutes.", "A calculation may also rest on runs that weren't added for it."]}}